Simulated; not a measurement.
{"formula": "CdSiP2", "space_group": "I-42d", "property": "the elastic constants, and the bulk, shear and Young's moduli", "method": {"name": "small strains, starting from the crystal as relaxed in vdW-DF-cx", "program": "VASP 6.6.1", "run_in": "vdW-DF-cx", "as_run": ["VASP strained the relaxed crystal, in vdW-DF-cx."], "in_general": "The cell is strained slightly along each independent direction, its atoms are relaxed, and the elastic constants are read from the stresses, in the ground state's own method and magnetic order. The moduli are Hill's means for a dense polycrystal at 0 K. They say how a perfect crystal gives at first, and nothing of when it yields or breaks. Our DFT code, VASP or ABINIT gives the forces and stresses, and our own scripts fit the constants to them. Outside our DFT code they also relax the atoms, and they correct VASP's stress for its cutoff."}, "notes": ["VASP strained the relaxed crystal, in vdW-DF-cx."], "values": {"bulk_modulus_in_GPa": 81, "shear_modulus_in_GPa": 39, "Young's_modulus_in_GPa": 100}, "structure": {"cell": {"a": 5.666, "c": 10.498}, "sites": [["Cd", "4a", 0, 0, 0], ["Si", "4b", 0, 0, 0.5], ["P", "8d", 0.2931, 0.25, 0.125]], "relaxed_in": "vdW-DF-cx", "starting_structure": "a calculated one from the Open Quantum Materials Database"}, "notes_on_the_results": {"notes": ["Elastic constants in GPa (atoms relaxed under strains of about 1%, x along a and y in the plane of a and b): C₁₁ = 121, C₁₂ = 60.3, C₁₃ = 66.3, C₃₃ = 105, C₄₄ = 52.8, C₆₆ = 50.2.", "A polycrystal, by Hill's mean: bulk modulus 81.4 GPa, shear modulus 38.8 GPa, Young's modulus 100 GPa, Poisson's ratio 0.29."]}, "run_times": {"this_calculation": ["The learned potential PET-OMat, finite-difference Hessian to precondition DFT's relaxation, 5 runs (8 atoms): 6 to 10 s each on 4 vCPUs (AMD EPYC), summing to 46 s.", "VASP, vdW-DF-cx relaxation in a fixed cell for the elastic constants, 5 runs (8 atoms, 5×5×5 k-mesh): from 47 s (2 steps) to 2.5 min (3 steps) on 16 vCPUs, summing to 8.1 min.", "Together these used 2.2 vCPU-hours."]}}